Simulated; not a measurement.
{"formula": "Cr2Pd9Sn", "space_group": "P4/mmm", "property": "electric field gradients and quadrupole couplings", "method": {"name": "r²SCAN", "program": "dft", "known_error": "In our tests on 74 crystals, none a known magnet or with a U, 83 quadrupole couplings lay typically 10% from the measured ones, but small ones can be far off, and in four salts with nearly degenerate d orbitals Fe's Mössbauer splittings were mostly 1.6 to 3 times too large."}, "notes": ["Spin–orbit coupling is left out, which can move the gradients at and beside Sn. In our tests it moved some heavy elements' by next to nothing, and Bi's in Bi₂Se₃ by over half.", "The gradients are those of the magnetic state, whose order, uneven filling of the orbitals or slight distortion can give a site a gradient or an asymmetry that the structure's symmetry forbids.", "The remaining notes are on the crystal's structure and ground state.", "r²SCAN puts the magnetic metals Cr, Fe and Co too low in energy beside many of their compounds, so one that has been made can seem unstable, most of all where that element is among its competing phases.", "r²SCAN can give a metal moments that are too large, or that the real one lacks, and can choose the wrong order."], "caution": "Some of these results are doubtful; see the notes after them.", "values": {"sites": null}, "structure": {"cell": {"a": 3.943, "c": 11.706}, "sites": [["Cr", "2g", 0, 0, 0.3385], ["Pd", "1c", 0.5, 0.5, 0], ["Pd", "2e", 0, 0.5, 0.5], ["Pd", "2h", 0.5, 0.5, 0.3364], ["Pd", "4i", 0, 0.5, 0.1723], ["Sn", "1a", 0, 0, 0]], "relaxed_in": "r²SCAN", "starting_structure": "a calculated one from the Alexandria database"}, "ground_state": {"method": "r²SCAN", "program": "dft", "energy_above_hull_meV_per_atom": 11, "magnetic_order": "antiferromagnetic"}, "notes_on_the_results": {"notes": ["The gradients are for atoms at rest. Vzz is the tensor's principal value of largest size, in 10²¹ V/m², and η its asymmetry. C_Q is the size of eQVzz/h, for ⁵³Cr, which has spin 3/2 and Q = −150 mb (Stone, IAEA, INDC(NDS)-0833, 2021). A site's number counts its element's sites in the structure's order. None is given as a value, since a gradient at Cr didn't settle.", "The gradient at Cr didn't settle, since its Vzz of about −0.17 changes by 0.08 on a coarser mesh of k-points.", "Vzz at other sites: Pd1 −7.26, Pd2 −4.72, Pd3 −4.08, Pd4 −6.08, Sn −0.77.", "At another element's site that isn't called unsure, a coarser mesh of k-points may change the gradient by up to a quarter, or by 0.04 × 10²¹ V/m² where it is small."]}, "run_times": {"this_property": ["r²SCAN single point with electric field gradients, 2 runs (24 atoms, spin-polarised): 84 s (243 k-points) and 1.8 min (512 k-points) on 16 vCPUs."]}}